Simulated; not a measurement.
{"series": "Ions by the loss of CO from MCp(CO)(NO), in the gas", "what_changes": "the central atom, M", "about": "These values are gathered from the members' own records, and the series may have further members that aren't given here. A pair of members is compared in the methods that have both. The methods disagree on it if two put it in opposite orders, each by more than any stated margin, and it's otherwise too close to tell if one is within that margin. Signs are counted likewise. A percentage is null where the mean size is within the margin. Agreement between methods doesn't show that they're right.", "quantities": [{"quantity": "the threshold at 0 K of dissociative ionisation, in eV", "methods_and_checks": ["A threshold is the least energy that an electron has to bring for the parts at rest, with no barrier or resonance calculated, and a negative one means that the step gives out energy. Single points in PySCF, in a triple-zeta basis with diffuse functions (quadruple zeta for CCSD(T)), on ωB97X-D3(BJ) structures, with a shared spin–orbit shift and, unless the value is vertical, zero-point energy. A member may never have been made. Each ion has the lowest form that any start reached. Other isomers weren't searched for, and may lie lower. The check that follows covers only the members that are marked as within it. On 16 measured thresholds of dissociative ionisation (of halomethanes, three hydrides and three carbonyls), ωB97M-V is off by a mean of 0.25 eV (2.1%), which passes the limit of 3% that was set beforehand, as do its trends."], "members": [{"member": "e⁻ + CrCp(CO)(NO) → CrCp(NO)⁺ + CO + 2 e⁻", "note": "In ωB97M-V, CrCp(CO)(NO) is a mixture of spins (⟨S²⟩ is 2.82, against 2.00 for a pure triplet), and no energy is corrected for that. The doublet of CrCp(NO)⁺ lies too close to its sextet to be sure of its spin. Its own record has more doubts.", "ωB97M-V": 8.26, "PBE0-D3(BJ)": 8.32, "r²SCAN-D4": 8.6, "B2GP-PLYP-D3(BJ)": 7.94}, {"member": "e⁻ + MoCp(CO)(NO) → MoCp(NO)⁺ + CO + 2 e⁻", "note": "The double hybrid lies 0.81 eV outside the other functionals' range for this value. Either side may be wrong, as where one determinant describes a species badly. In ωB97M-V, MoCp(NO)⁺ is a mixture of spins (⟨S²⟩ is 1.17, against 0.75 for a pure doublet), and no energy is corrected for that.", "ωB97M-V": 8.32, "PBE0-D3(BJ)": 8.58, "r²SCAN-D4": 8.74, "B2GP-PLYP-D3(BJ)": 9.55}, {"member": "e⁻ + WCp(CO)(NO) → WCp(NO)⁺ + CO + 2 e⁻", "note": "The double hybrid lies 0.64 eV outside the other functionals' range for this value. Either side may be wrong, as where one determinant describes a species badly. The triplet of WCp(CO)(NO) lies too close to its singlet to be sure of its spin. Its own record has more doubts.", "ωB97M-V": 8.8, "PBE0-D3(BJ)": 9.1, "r²SCAN-D4": 9.25, "B2GP-PLYP-D3(BJ)": 9.89}], "agreement": {"margin": 0.05, "all methods": {"on_each_member's_sign": {"agree": 3, "disagree": 0}, "on_each_pair's_order": {"agree": 3, "disagree": 0}}, "PBE0-D3(BJ) against ωB97M-V": {"on_each_member's_sign": {"agree": 3, "disagree": 0}, "on_each_pair's_order": {"agree": 3, "disagree": 0}, "mean_difference": 0.207, "mean_absolute_difference_as_percent_of_the_mean_size": 2.4, "mean_absolute_difference_in_changes_between_members_as_percent_of_their_mean_size": 44.4}, "r²SCAN-D4 against ωB97M-V": {"on_each_member's_sign": {"agree": 3, "disagree": 0}, "on_each_pair's_order": {"agree": 3, "disagree": 0}, "mean_difference": 0.403, "mean_absolute_difference_as_percent_of_the_mean_size": 4.8, "mean_absolute_difference_in_changes_between_members_as_percent_of_their_mean_size": 20.4}, "B2GP-PLYP-D3(BJ) against ωB97M-V": {"on_each_member's_sign": {"agree": 3, "disagree": 0}, "on_each_pair's_order": {"agree": 3, "disagree": 0}, "mean_difference": 0.667, "mean_absolute_difference_as_percent_of_the_mean_size": 10.4, "mean_absolute_difference_in_changes_between_members_as_percent_of_their_mean_size": 287.0}}}, {"quantity": "the threshold at 0 K of dissociative attachment, with the electron on what remains, in eV", "methods_and_checks": ["A threshold is the least energy that an electron has to bring for the parts at rest, with no barrier or resonance calculated, and a negative one means that the step gives out energy. Single points in PySCF, in a triple-zeta basis with diffuse functions (quadruple zeta for CCSD(T)), on ωB97X-D3(BJ) structures, with a shared spin–orbit shift and, unless the value is vertical, zero-point energy. A member may never have been made. Each ion has the lowest form that any start reached. Other isomers weren't searched for, and may lie lower. Thresholds of attachment aren't checked against measurements."], "members": [{"member": "e⁻ + CrCp(CO)(NO) → CrCp(NO)⁻ + CO", "note": "In ωB97M-V, CrCp(CO)(NO) is a mixture of spins (⟨S²⟩ is 2.82, against 2.00 for a pure triplet), and no energy is corrected for that. In ωB97M-V, CrCp(NO)⁻ is a mixture of spins (⟨S²⟩ is 4.83, against 3.75 for a pure quartet), and no energy is corrected for that.", "ωB97M-V": -0.19, "PBE0-D3(BJ)": 0.09, "r²SCAN-D4": 0.37, "B2GP-PLYP-D3(BJ)": -0.27}, {"member": "e⁻ + MoCp(CO)(NO) → MoCp(NO)⁻ + CO", "note": "ωB97M-V lies 0.31 eV outside the other functionals' range for this value, so the main value is unsure. In smaller compounds of transition metals where it did so, CCSD(T) usually lay towards the others. The double hybrid lies 0.72 eV outside the other functionals' range for this value. Either side may be wrong, as where one determinant describes a species badly. Its own record has more doubts.", "ωB97M-V": 0.58, "PBE0-D3(BJ)": 0.89, "r²SCAN-D4": 1.0, "B2GP-PLYP-D3(BJ)": 1.71}, {"member": "e⁻ + WCp(CO)(NO) → WCp(NO)⁻ + CO", "note": "ωB97M-V lies 0.38 eV outside the other functionals' range for this value, so the main value is unsure. In smaller compounds of transition metals where it did so, CCSD(T) usually lay towards the others. The triplet of WCp(CO)(NO) lies too close to its singlet to be sure of its spin. Its own record has more doubts.", "ωB97M-V": 0.87, "PBE0-D3(BJ)": 1.25, "r²SCAN-D4": 1.36, "B2GP-PLYP-D3(BJ)": 1.76}], "agreement": {"margin": 0.05, "all methods": {"on_each_member's_sign": {"agree": 2, "disagree": 1}, "on_each_pair's_order": {"agree": 2, "disagree": 0, "too_close_to_tell": 1}}, "PBE0-D3(BJ) against ωB97M-V": {"on_each_member's_sign": {"agree": 2, "disagree": 1}, "on_each_pair's_order": {"agree": 3, "disagree": 0}, "mean_difference": 0.323, "mean_absolute_difference_as_percent_of_the_mean_size": 59.1, "mean_absolute_difference_in_changes_between_members_as_percent_of_their_mean_size": 9.4}, "r²SCAN-D4 against ωB97M-V": {"on_each_member's_sign": {"agree": 2, "disagree": 1}, "on_each_pair's_order": {"agree": 3, "disagree": 0}, "mean_difference": 0.49, "mean_absolute_difference_as_percent_of_the_mean_size": 89.6, "mean_absolute_difference_in_changes_between_members_as_percent_of_their_mean_size": 13.2}, "B2GP-PLYP-D3(BJ) against ωB97M-V": {"on_each_member's_sign": {"agree": 3, "disagree": 0}, "on_each_pair's_order": {"agree": 2, "disagree": 0, "too_close_to_tell": 1}, "mean_difference": 0.647, "mean_absolute_difference_as_percent_of_the_mean_size": 128.0, "mean_absolute_difference_in_changes_between_members_as_percent_of_their_mean_size": 114.2}}}]}